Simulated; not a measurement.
{"formula": "CaCu2SiS4", "space_group": "I-42m", "property": "shifts of the vibrations at Γ with pressure", "method": {"name": "harmonic modes at Γ, from force constants by perturbation theory in r²SCAN, in cells with 2% less and more volume, with the shape and atoms relaxed", "program": "The DFT code, with our own scripts for the modes and their slopes", "known_error": "In our tests on 14 insulators without moments, half of 62 measured slopes, all under 10 cm⁻¹ per GPa, were met within 0.4, and nine in ten within 1.1."}, "notes": ["A Grüneisen parameter is −d ln ν/d ln V, and a slope is that times the frequency over the bulk modulus, both at zero pressure and 0 K.", "In our tests, two codes' Grüneisen parameters differed by up to 0.15 for lines above 170 cm⁻¹, and mostly by up to 0.4 for those from 90 to 150, and none under 90 was compared. For a line near 90 cm⁻¹ that pressure softens fast, they were −5.9 and −4.4.", "Polar modes are taken at their transverse frequencies.", "Wavevectors q are in the reciprocal axes of the conventional cell.", "The remaining notes are on the crystal's structure and ground state.", "r²SCAN puts Cu's and Ag's filled d levels too high, so such a compound's gap is typically 0.6 to 1.1 eV too narrow, and can close."], "caution": "Some of these results are doubtful; see the notes after them.", "values": {"highest_mode_slope_cm-1_per_GPa": 10.0, "highest_mode_gruneisen_parameter": 1.13, "least_gruneisen_parameter_of_modes_from_50_cm-1": -1.6, "modes": [{"frequency_cm-1": 67, "symmetry": "E", "allowed_in": "Raman and infrared", "gruneisen_parameter": -1.6, "slope_cm-1_per_GPa": -1.8, "kinetic_energy_and_motion": "S 37%, Cu 34%, Ca 28%"}, {"frequency_cm-1": 74, "symmetry": "B1", "allowed_in": "Raman", "gruneisen_parameter": 0.8, "slope_cm-1_per_GPa": 1.0, "kinetic_energy_and_motion": "Cu 98%"}, {"frequency_cm-1": 89, "symmetry": "B2", "allowed_in": "Raman and infrared", "gruneisen_parameter": -0.1, "slope_cm-1_per_GPa": -0.1, "kinetic_energy_and_motion": "Ca 73%, Cu 19%"}, {"frequency_cm-1": 109, "symmetry": "E", "allowed_in": "Raman and infrared", "gruneisen_parameter": 1.6, "slope_cm-1_per_GPa": 2.9, "kinetic_energy_and_motion": "Cu 87%"}, {"frequency_cm-1": 146, "symmetry": "B2", "allowed_in": "Raman and infrared", "gruneisen_parameter": 1.1, "slope_cm-1_per_GPa": 2.8, "kinetic_energy_and_motion": "Cu 42%, S 41%"}, {"frequency_cm-1": 196, "symmetry": "E", "allowed_in": "Raman and infrared", "gruneisen_parameter": 1.68, "slope_cm-1_per_GPa": 5.7, "kinetic_energy_and_motion": "S 48%, Cu 29%"}, {"frequency_cm-1": 240, "symmetry": "A1", "allowed_in": "Raman", "gruneisen_parameter": -0.54, "slope_cm-1_per_GPa": -2.2, "kinetic_energy_and_motion": "S 100%"}, {"frequency_cm-1": 246, "symmetry": "E", "allowed_in": "Raman and infrared", "gruneisen_parameter": 0.08, "slope_cm-1_per_GPa": 0.4, "kinetic_energy_and_motion": "S 54%, Ca 44%"}, {"frequency_cm-1": 263, "symmetry": "A2", "allowed_in": "neither Raman nor infrared", "gruneisen_parameter": 1.65, "slope_cm-1_per_GPa": 7.5, "kinetic_energy_and_motion": "S 100%"}, {"frequency_cm-1": 271, "symmetry": "B1", "allowed_in": "Raman", "gruneisen_parameter": 1.01, "slope_cm-1_per_GPa": 4.7, "kinetic_energy_and_motion": "S 98%"}, {"frequency_cm-1": 285, "symmetry": "E", "allowed_in": "Raman and infrared", "gruneisen_parameter": 1.18, "slope_cm-1_per_GPa": 5.8, "kinetic_energy_and_motion": "S 73%"}, {"frequency_cm-1": 303, "symmetry": "B2", "allowed_in": "Raman and infrared", "gruneisen_parameter": -0.01, "slope_cm-1_per_GPa": 0.0, "kinetic_energy_and_motion": "S 74%, Si 18%"}, {"frequency_cm-1": 407, "symmetry": "A1", "allowed_in": "Raman", "gruneisen_parameter": 0.92, "slope_cm-1_per_GPa": 6.5, "kinetic_energy_and_motion": "S 100%"}, {"frequency_cm-1": 514, "symmetry": "B2", "allowed_in": "Raman and infrared", "gruneisen_parameter": 0.87, "slope_cm-1_per_GPa": 7.7, "kinetic_energy_and_motion": "Si 60%, S 40%; stretches Si–S"}, {"frequency_cm-1": 515, "symmetry": "E", "allowed_in": "Raman and infrared", "gruneisen_parameter": 1.13, "slope_cm-1_per_GPa": 10.0, "kinetic_energy_and_motion": "Si 57%, S 43%; stretches Si–S"}], "bulk_modulus_GPa": 58, "percent_change_of_axes_for_1_percent_of_volume": {"a": -0.06, "c": 1.13}}, "structure": {"cell": {"a": 5.876, "c": 9.074}, "sites": [["Ca", "2a", 0, 0, 0], ["Cu", "4d", 0, 0.5, 0.25], ["Si", "2b", 0, 0, 0.5], ["S", "8i", 0.2064, 0.2064, 0.3614]], "relaxed_in": "r²SCAN", "starting_structure": "a calculated one from the Alexandria database"}, "ground_state": {"method": "r²SCAN", "program": "dft", "energy_above_hull_meV_per_atom": 42, "magnetic_order": "none"}, "notes_on_the_results": {"notes": ["Its harmonic spectrum, by frozen waves, has a mode of 52i cm⁻¹ at q = (1/2, 0, 1/2), so the crystal may distort at 0 K, and all of this is for the undistorted structure."]}, "run_times": {"this_property": ["r²SCAN relaxation in a fixed cell, 7 runs (8 atoms, 245 k-points): from 12 s (1 step) to 23 s (3 steps) on 4 vCPUs (AMD EPYC), summing to 2.1 min.", "r²SCAN DFPT Γ-point phonons with their ground state, 3 runs (8 atoms, 5×5×5 k-mesh): 23 to 24 s each on 16 vCPUs (Intel Xeon), summing to 71 s.", "Together these used 27 vCPU-minutes."]}}